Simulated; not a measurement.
{"formula": "TaNb2W2Mo4", "space_group": "C2/m", "property": "electric field gradients and quadrupole couplings", "method": {"name": "r²SCAN", "program": "dft", "known_error": "In our tests on 74 crystals, 83 quadrupole couplings of various elements lay typically 10% from the measured ones, and within 25% four times in five, though small ones can be far off."}, "notes": ["The gradients are for atoms at rest. Vzz is the tensor's principal value of largest size. A coupling is the size of eQVzz/h, for the isotope's tabulated quadrupole moment Q (Stone, IAEA, INDC(NDS)-0833, 2021). A site's number counts its element's sites in the structure's order.", "Spin–orbit coupling is left out, which can move the gradients at and beside Ta and W. In our tests it moved some heavy elements' by next to nothing, and Bi's in Bi₂Se₃ by over half.", "We haven't compared a gradient at W with measurement, so the known error doesn't cover it."], "structure": {"cell": {"a": 13.646, "b": 3.195, "c": 7.13, "beta": 108.58}, "sites": [["Ta", "2a", 0, 0, 0], ["Nb", "4i", 0.3323, 0, 0.9986], ["W", "4i", 0.1096, 0, 0.6611], ["Mo", "4i", 0.2229, 0, 0.3397], ["Mo", "4i", 0.4435, 0, 0.6609]], "relaxed_in": "r²SCAN", "starting_structure": "a calculated one from the Alexandria database"}, "values": {"sites": {"Ta": {"Vzz_1e21_V_per_m2": 8.69, "asymmetry": 0.1, "isotope": "181Ta", "quadrupole_coupling_size_MHz": 666, "highest_NQR_line_MHz": 143}, "Nb": {"Vzz_1e21_V_per_m2": 3.24, "asymmetry": 0.26, "Vzz_axis": "along a", "isotope": "93Nb", "quadrupole_coupling_size_MHz": 25.1, "highest_NQR_line_MHz": 4.15}, "W": {"Vzz_1e21_V_per_m2": -2.96, "asymmetry": 0.58}, "Mo1": {"Vzz_1e21_V_per_m2": -1.91, "asymmetry": 0.06, "isotope": "95Mo", "quadrupole_coupling_size_MHz": 1.02, "highest_NQR_line_MHz": 0.305}, "Mo2": {"Vzz_1e21_V_per_m2": 0.78, "asymmetry": 0.07, "isotope": "95Mo", "quadrupole_coupling_size_MHz": 0.413, "highest_NQR_line_MHz": 0.124}}}, "ground_state": {"method": "r²SCAN", "program": "dft", "energy_above_hull_meV_per_atom": 62, "magnetic_order": "none"}, "notes_on_the_results": {"notes": ["By Löwdin's projections, Nb's d orbitals hold 4.40 electrons, and dxy + dx²−y² − (dxz + dyz)/2 − dz² is −0.08, with z along the axis of Vzz. These counts move charge from anions to cations, so they compare only between sites with like neighbours, and to about 0.03 electron. A positive imbalance makes Vzz more positive, but uneven p orbitals, which aren't counted, often outweigh it.", "At Ta, W, Mo1 and Mo2, a coarser mesh of k-points may change the gradient by up to a quarter, or by 0.04 × 10²¹ V/m² where it is small."]}, "run_times": {"this_property": ["r²SCAN single point with electric field gradients, 2 runs (9 atoms): 17 s (1,323 k-points) and 31 s (2,700 k-points) on 16 vCPUs (AMD EPYC).", "r²SCAN single point (9 atoms, 648 k-points): 9 s on 16 vCPUs (AMD EPYC).", "Together these used 15 vCPU-minutes."]}}